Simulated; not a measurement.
{"formula": "CaCu3O(PO4)3", "space_group": "P2_1/m", "property": "relaxed structure and formation energy", "method": {"name": "r²SCAN", "program": "dft", "known_error": "On oxides and halides in our tests, it missed measured formation enthalpies by 0.07 eV per atom and volumes by 1% on average. Its competing phases and elements may have used any of our builds. Put on one zero, their energies agreed within 0.13 meV per atom in nine of ten, but about one magnetic run in fifty ended in another state."}, "notes": ["DFT took every step of the relaxation. No distortion of lower symmetry was looked for, except any that an order of spins or orbitals brings, so the crystal may be unstable against one.", "The hull is built from a list of measured and predicted phases of these elements, in the same method. Most of those were relaxed by a learned potential and then loosely by DFT, which in a few left the potential's cell as it was.", "In our tests the cohesive energies of 22 transition metals missed by 0.4 eV per atom on average, and a compound carries its elements' errors in proportion.", "A label such as Cu1 counts that element's sites, in the structure's order.", "The formation energy is relative to fcc Ca, fcc Cu, black P (measured enthalpies usually start from red P or else from white P, which lies higher) and O₂ molecules.", "Its gap is called direct or indirect in the zone of the magnetic cell, which is twice as large as the crystal's primitive cell and folds its bands.", "r²SCAN can choose the wrong magnetic order, or give one to a crystal that really has none."], "caution": "Some of these results are doubtful; see the notes after them.", "values": {"formation_energy_eV_per_atom": -1.824, "energy_above_hull_meV_per_atom": 91, "cohesive_energy_eV_per_atom": 4.87, "band_gap_eV": 0.25, "gap_is_direct": false, "least_direct_gap_eV": 0.26, "density_g_per_cm3": 3.87, "volume_Å3_per_atom": 11.41, "magnetic_order": "antiferromagnetic", "kind_of_order_is_decided_in_this_method": true, "net_moment_μB_per_formula_unit": 0.0, "dimensions_of_bonding": 3, "is_polar": false, "nearest_neighbours_Å": {"P–O": 1.51, "Cu–O": 1.88, "Ca–O": 2.39}, "neighbours": {"Ca": "7 O at 2.39 to 2.48 Å [3 more O at 3.18 to 3.22 Å]", "Cu1 and Cu2": "6 O at 1.88 to 2.09 Å [CuO₆ octahedron, uneven bonds, angles 69 to 108°]", "Cu3": "5 O at 1.91 to 1.94 Å [distorted CuO₅ square pyramid]", "P1, P2 and P3": "4 O at 1.51 to 1.58 Å", "O1, O3 and O6": "1 P at 1.51 to 1.54 Å and 1 Cu at 1.91 to 1.93 Å (P–O–Cu 128 to 154°)", "O2": "3 Cu (1 at 1.88 and 2 at 2.00 Å)", "O4, O8, O9 and O10": "1 P at 1.53 to 1.55 Å, 1 Cu at 1.94 to 2.07 Å (P–O–Cu 97 to 137°) and 1 Ca at 2.39 to 2.48 Å", "O5 and O7": "1 P at 1.56 to 1.58 Å and 2 Cu at 1.92 to 2.09 Å"}, "shortest_distances_of_other_pairs_Å": {"Cu–Cu": 3.11, "Ca–Cu": 3.77}, "lowest_mixture_of_other_formulas": [{"formula": "Cu3(PO4)2", "space_group": "P-1", "share_of_atoms": 0.433, "formation_energy_eV_per_atom": -1.667, "structure_is_from": "the Materials Project"}, {"formula": "CaCuP2O7", "space_group": "P2_1/c", "share_of_atoms": 0.275, "formation_energy_eV_per_atom": -2.419, "structure_is_from": "the Materials Project"}, {"formula": "Ca3Cu3(PO4)4", "space_group": "P2_1/c", "share_of_atoms": 0.217, "formation_energy_eV_per_atom": -2.422, "structure_is_from": "the Materials Project"}, {"formula": "O2", "space_group": "C2/m", "share_of_atoms": 0.075, "formation_energy_eV_per_atom": -0.028, "structure_is_from": "the Materials Project"}], "energy_above_that_mixture_meV_per_atom": 91}, "structure": {"cell": {"a": 7.391, "b": 6.222, "c": 10.077, "beta": 100.01}, "sites": [["Ca", "2e", 0.3314, 0.25, 0.7991], ["Cu", "2a", 0, 0, 0], ["Cu", "2e", 0.3579, 0.25, 0.2005], ["Cu", "2e", 0.7789, 0.25, 0.4384], ["P", "2e", 0.2074, 0.25, 0.4812], ["P", "2e", 0.6859, 0.25, 0.1122], ["P", "2e", 0.7457, 0.25, 0.7632], ["O", "2e", 0.0194, 0.25, 0.3881], ["O", "2e", 0.1138, 0.25, 0.1084], ["O", "2e", 0.3519, 0.25, 0.3907], ["O", "2e", 0.4878, 0.25, 0.0339], ["O", "2e", 0.6431, 0.25, 0.258], ["O", "2e", 0.8123, 0.25, 0.6301], ["O", "2e", 0.9254, 0.25, 0.8743], ["O", "4f", 0.2098, 0.5437, 0.9087], ["O", "4f", 0.2368, 0.0602, 0.5819], ["O", "4f", 0.378, 0.5615, 0.2107]], "relaxed_in": "r²SCAN", "before_relaxation": {"source": "a calculated one from the Materials Project", "space_group": "P2_1/m", "cell": {"a": 7.577, "b": 6.226, "c": 10.222, "beta": 100.1}, "sites": [["Ca", "2e", 0.3374, 0.25, 0.8052], ["Cu", "2a", 0, 0, 0], ["Cu", "2e", 0.351, 0.25, 0.2016], ["Cu", "2e", 0.7651, 0.25, 0.4354], ["P", "2e", 0.2095, 0.25, 0.4837], ["P", "2e", 0.6876, 0.25, 0.1129], ["P", "2e", 0.743, 0.25, 0.7598], ["O", "2e", 0.0247, 0.25, 0.3979], ["O", "2e", 0.1195, 0.25, 0.0918], ["O", "2e", 0.3532, 0.25, 0.3942], ["O", "2e", 0.4978, 0.25, 0.03], ["O", "2e", 0.6354, 0.25, 0.2558], ["O", "2e", 0.8031, 0.25, 0.6258], ["O", "2e", 0.9194, 0.25, 0.8665], ["O", "4f", 0.2056, 0.5436, 0.9023], ["O", "4f", 0.2474, 0.0608, 0.5866], ["O", "4f", 0.3787, 0.5615, 0.2112]]}}, "notes_on_the_results": {"notes": ["Through its 7 O, Ca shares edges with 2 P, and corners with 7 Cu and 3 P. Through its 6 O, Cu1 shares edges with 2 Cu, and corners with 2 Ca, 2 Cu (Cu–O–Cu 123°) and 4 P. Through its 6 O, Cu2 shares an edge with 1 P, and corners with 3 Ca, 3 Cu (Cu–O–Cu 123 to 127°) and 3 P. Through its 5 O, Cu3 shares corners with 2 Ca, 1 Cu (Cu–O–Cu 127°) and 5 P. Through its 4 O, P1 shares an edge with 1 Ca, and corners with 4 Cu. Through its 4 O, P2 shares an edge with 1 Cu, and corners with 3 Ca and 3 Cu. Through its 4 O, P3 shares an edge with 1 Ca, and corners with 5 Cu.", "Started from a learned potential's guess instead, DFT ends with 24 of the 40 atoms over 0.15 Å from the places that are given, by up to 0.58 Å for Cu, in a cell that is strained by up to 2%. That is 449 meV higher for all 40 atoms together, or 11 meV per atom.", "Another structure of this formula, one from the Materials Project in space group P2_1/m too but with its atoms arranged differently, lies 15 meV per atom above the crystal.", "A non-collinear magnetic order, of which none was calculated, is likely to be lower.", "In its magnetic order, a distortion shifts atoms by up to 0.05 Å, which is averaged out in the structure that is given. Before that averaging, half of Cu1 has 6 O at 1.95 to 2.02 Å and half has 6 O at 1.95 to 2.03 Å.", "Without a U, the gap in r²SCAN of a compound with moments on an open d shell can be several times too narrow."]}, "run_times": {"relaxation_and_ground_state": ["The learned potential PET-MAD, first guess at the structure, which DFT may not use (40 atoms): 15 s on 4 vCPUs (Intel Xeon).", "r²SCAN single point, 69 runs: from 6 s (40 atoms, 60 k-points, light settings) to 4.8 min (80 atoms, 108 k-points, spin-polarised) on 16 vCPUs, summing to 64 min.", "r²SCAN relaxation, 9 runs: from 21 s (40 atoms, 36 k-points, spin-polarised, 7 steps) to 4.6 min (80 atoms, 24 k-points, spin-polarised, 6 steps) on 16 vCPUs, summing to 19 min.", "r²SCAN single point with band energies, 2 runs (80 atoms, 48 k-points, spin-polarised): 13 min (bands at 62 k-points) and 18 min (bands at 106 k-points) on 16 vCPUs (Intel Xeon).", "Together these used 31 vCPU-hours."]}}